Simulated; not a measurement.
{"formula": "Ca2Ni3B6", "space_group": "Cmmm", "property": "electric field gradients and quadrupole couplings", "method": {"name": "r²SCAN", "program": "our DFT code", "known_error": "In our tests on 74 crystals, 83 quadrupole couplings of various elements lay typically 10% from the measured ones, and within 25% four times in five, though small ones can be far off."}, "notes": ["The gradients are for atoms at rest. Vzz is the tensor's principal value of largest size. A coupling is the size of eQVzz/h, for the isotope's tabulated quadrupole moment Q (Stone, IAEA, INDC(NDS)-0833, 2021). A site's number counts its element's sites in the structure's order."], "caution": "Some of these results are doubtful; see the notes after them.", "structure": {"cell": {"a": 7.706, "b": 8.664, "c": 3.453}, "sites": [["Ca", "4i", 0, 0.2243, 0], ["Ni", "2c", 0.5, 0, 0.5], ["Ni", "4g", 0.2763, 0, 0], ["B", "4h", 0.1142, 0, 0.5], ["B", "8q", 0.2382, 0.3505, 0.5]], "relaxed_in": "r²SCAN", "starting_structure": "a calculated one from the Alexandria database"}, "values": {"sites": {"Ca": {"Vzz_1e21_V_per_m2": 1.6, "asymmetry": 0.55, "isotope": "43Ca", "quadrupole_coupling_size_MHz": 1.58, "highest_NQR_line_MHz": 0.327}, "Ni1": {"Vzz_1e21_V_per_m2": -2.05, "asymmetry": 0.47, "isotope": "61Ni", "quadrupole_coupling_size_MHz": 8.03, "highest_NQR_line_MHz": 4.16}, "Ni2": {"Vzz_1e21_V_per_m2": -1.66, "asymmetry": 0.91, "isotope": "61Ni", "quadrupole_coupling_size_MHz": 6.49, "highest_NQR_line_MHz": 3.66}, "B1": {"Vzz_1e21_V_per_m2": 1.0, "asymmetry": 0.16, "Vzz_axis": "along c", "isotope": "11B", "quadrupole_coupling_size_MHz": 0.984, "highest_NQR_line_MHz": 0.494}, "B2": {"Vzz_1e21_V_per_m2": -1.27, "asymmetry": 0.1, "Vzz_axis": "at 19° to its shortest bond (to B)", "isotope": "11B", "quadrupole_coupling_size_MHz": 1.25, "highest_NQR_line_MHz": 0.626}}}, "ground_state": {"method": "r²SCAN", "program": "our DFT code", "energy_above_hull_meV_per_atom": 81, "magnetic_order": "none"}, "notes_on_the_results": {"notes": ["By Löwdin's projections, B1's p orbital along the axis of Vzz holds 0.86 electrons, and the two across it 0.90 each on average; B2's p orbital along the axis of Vzz holds 0.91 electrons, and the two across it 0.86 each on average. These counts move charge from anions to cations, so they compare only between sites with like neighbours, and to about 0.03 electron. In our tests an imbalance of under 0.2 electron followed the gradient poorly.", "The gradient at Ni1 and Ni2 is less sure than the known error says. In our repeats of gradients over 0.3 × 10²¹ V/m² that passed our other checks, our DFT code's and VASP's sizes differed by over a quarter at 17 of 48 sites of Ni and 12 of 44 of Ir, against 4% of all others.", "At Ca, Ni1 and Ni2, a coarser mesh of k-points may change the gradient by up to a quarter, or by 0.04 × 10²¹ V/m² where it is small.", "Where the asymmetry is near 1, Vzz's sign and axis say little."]}, "run_times": {"this_property": ["Our DFT code, r²SCAN single point with electric field gradients (11 atoms, 1,620 k-points): 23 s on 16 vCPUs (Intel Xeon).", "Our DFT code, r²SCAN single point with electric field gradients (11 atoms, 784 k-points): 45 s on 4 vCPUs (Intel Xeon).", "Our DFT code, r²SCAN single point (11 atoms, 784 k-points): 36 s on 4 vCPUs (Intel Xeon).", "Together these used 12 vCPU-minutes."]}}